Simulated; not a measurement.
{"formula": "Cs2HfIBr5", "space_group": "I4mm", "property": "refractive index and optical absorption", "method": {"name": "r²SCAN+rVV10 by independent particles, moved to HSE06's gap, without excitons, local fields, phonons or spin–orbit coupling", "program": "dft", "known_error": "In our tests on 54 crystals with direct gaps over 1.2 eV, it missed the refractive index measured below the gap by 3% on average, while Abbe numbers were about a quarter too high, and absorption near the edge was often only half the measured."}, "notes": ["If p, d or f levels of I form a band edge, spin–orbit coupling mixes them, which can brighten a weak or forbidden transition, though not one that parity forbids, and can shrink the spread between polarisations.", "The onsets share the error of HSE06's gap. In our tests on 150 semiconductors to which it gave 1 to 4 eV, HSE06 missed the measured gap by 0.3 eV on average, and was up to about 1 eV too narrow in ionic ones.", "The remaining notes are on the crystal's structure and ground state.", "The gap of a halide in r²SCAN+rVV10 is typically 25 to 35% too narrow, by our tests.", "With spin–orbit coupling a gap in r²SCAN+rVV10 is usually too narrow, so it needn't be nearer the real one than the gap without."], "caution": "Some of these results are doubtful; see the notes after them.", "structure": {"cell": {"a": 7.741, "c": 10.916}, "sites": [["Cs", "4b", 0, 0.5, 0], ["Hf", "2a", 0, 0, 0.2472], ["I", "2a", 0, 0, 0.5091], ["Br", "2a", 0, 0, 0.0084], ["Br", "8c", 0.2384, 0.2384, 0.2513]], "relaxed_in": "r²SCAN+rVV10", "starting_structure": "a calculated one from the Alexandria database"}, "values": {"refractive_index_at_long_wavelengths": 1.92, "electronic_permittivity": 3.67, "refractive_index_at_589_nm": 1.98, "refractive_index_at_589_nm_by_polarisation": {"across c": 1.97, "along c": 2.0}, "birefringence_at_long_wavelengths": 0.027, "birefringence_at_589_nm": 0.037, "abbe_number": 19, "onset_of_direct_absorption_at_1_per_μm_eV": 3.75, "onset_above_band_gap_eV": 0.02, "onset_of_direct_absorption_at_10_per_μm_eV": 4.11, "direct_absorption_at_589_nm_per_μm": 0, "efficiency_of_an_ideal_solar_cell_0.5_μm_thick_by_direct_absorption_percent": 0.4}, "ground_state": {"method": "r²SCAN+rVV10", "program": "dft", "energy_above_hull_meV_per_atom": 7, "magnetic_order": "none"}, "notes_on_the_results": {"notes": ["Every transition is moved up by 0.69 eV, which makes the least direct gap 3.74 eV, as in HSE06. That is also its band gap, to within 0.02 eV.", "The transition across r²SCAN+rVV10's least direct gap, at Γ, is weak: its Kane energy 2|p|²/m is 0.42 eV, as a mean over polarisations (0.00 across c and 1.3 along c). Several states lie at each end, and the Kane energy is summed over those at one end. The first transition at that point whose mean Kane energy is 1 eV or more lies 0.35 eV higher.", "Some polarisation reaches 1 per μm at 3.74 eV, and at 3.90 eV all of them do, a spread of 0.16 eV. By axis, it is first reached at 3.90 eV across c and 3.74 eV along c.", "Up to 11 eV, the mean ε₂, smoothed by 0.1 eV, has peaks of 2.3 at 4.3 eV, 3.8 at 5.2 eV and 5.0 at 8.3 eV.", "Spin–orbit coupling, which is left out, narrows the least direct gap by 0.32 eV, and may move the onsets by as much."]}, "run_times": {"this_property": ["HSE06 single point with band energies (9 atoms, 16 k-points, bands at 4 k-points): 13 s on 16 vCPUs (AMD EPYC).", "r²SCAN+rVV10 single point with independent-particle optics (9 atoms, 75 k-points, 109 bands, k·p interpolation between the k-points): 35 s on 4 vCPUs (AMD EPYC).", "r²SCAN+rVV10 single point with independent-particle optics (9 atoms, 75 k-points, 1 k-point for the optics, 28 empty bands): 24 s on 4 vCPUs (AMD EPYC).", "Together these used 7.4 vCPU-minutes."]}}